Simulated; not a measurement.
{"series": "2 H at the O vacancy of amorphous SiO₂ in a stack of amorphous La₂O₃ on amorphous SiO₂, by its depth at interface 1, amorphous La₂O₃ under amorphous SiO₂", "what_changes": "its depth, and with it the local bonds and strain, which differ from site to site", "about": "These values are gathered from the members' own records, and the series may have further members that aren't given here. A pair of members is compared in the methods that have both. The methods disagree on it if two put it in opposite orders, each by more than any stated margin, and it's otherwise too close to tell if one is within that margin. Signs are counted likewise. A percentage is null where the mean size is within the margin. Agreement between methods doesn't show that they're right.", "quantities": [{"quantity": "the binding energy against the free atoms or radicals, in eV, with the Fermi level at mid-gap in amorphous La₂O₃", "methods_and_checks": ["Plane-wave PAW DFT, with waves that fade out about a cutoff of 510 eV and end at 561, the one k-point (¼, ¼, ¼) and 0.01 eV of Gaussian smearing. The meta-GGA r²SCAN and the screened hybrid HSE06 each relaxed all the atoms, at a fixed lattice. The learned potential PET-MAD proposed the forms. Each defect is in its lowest held charge, and a group such as OH is whole unless a note says otherwise. A layer's band edges are calculated apart, in the same functional on a k-mesh, and lined up by the potential at its inner atoms. They are the bulk material's, and lack a thin layer's confinement, though a monolayer's are those of the lone sheet. A crystal's have r²SCAN's shift from spin–orbit coupling, which nothing else has, and a glass's lie in the tails of its bands. Against 10 measured activation energies of H₂'s reaction with dangling bonds and of the H's loss, with zero-point terms, HSE06 was 0.35 eV off on average (16% of their size). That missed our marks, but beat predicting no change between like cases. The others' mean misses were: HISS 0.36 eV (17%), r²SCAN 0.39 eV (18%). At the Si and Ge of a channel, its barriers counted from H₂ in the gas were on average 0.33 eV too low (21%), and its energies to free an H atom 0.48 eV too high (18%). Some of the measured barriers count from H₂ dissolved in the oxide, which could move that first error by 0.1 eV (6%) either way. Those are all in Si, SiGe, SiC or SiO₂, and no other material's, passivant's or step's energy was checked. r²SCAN's anharmonic X–H stretches were on average 2.6% from 12 measured ones, some of them on free surfaces. That failed our check, as it did no better between like cases than predicting no change. Against 10 measured levels of dangling bonds at Si and SiC under SiO₂, HSE06 was 0.58 eV off on average (28% of the gap). That failed our check, as it did no better between like cases than predicting no change. On Si its +1/0 levels were on average 0.31 eV too low (28%), and its 0/−1 levels 0.13 eV too high (12%). On SiC those of a C adatom over a second-layer C, which may not be the measured centre, were 2.01 eV too high (62%). Against 46 measured levels of main-group defects in bulk crystals, placed in the middle of such stacks' channels, HSE06 gave a value for 43, and was 0.13 eV off on average (7% of the gap). That missed our marks, but beat predicting no change between like cases. Against 24 measured levels of transition metals placed likewise, HSE06 was 0.18 eV off on average (13% of the gap). That passed our check. Against 9 measured levels in insulators, which are less surely assigned, HSE06 gave a value for 7, and was 0.54 eV off on average (8% of the insulator's calculated gap), mostly too low. That missed our marks, but beat predicting no change between like cases. Against 36 measured valence offsets at insulators, HSE06 was 0.73 eV off on average (36% of their size), mostly too low. That missed our marks, but beat predicting no change between like cases. HSE06's isotropic hyperfine couplings were a median of 22% from 9 measured ones. That missed our marks, but beat predicting no change between like cases."], "members": [{"member": "at a depth of -0.5 Å (O64, which was bonded to two La and one Si)", "note": "At mid-gap HSE06 has the charge +2 when bare, and +4 with the passivant. In HSE06's charge +4 the passivant has left the vacancy's neighbours, and bonds only to O190 and O126. That charge's energies and levels are those of the open vacancy with the passivant beside it. In HSE06's charge +3 the passivant has left the vacancy's neighbours, and bonds only to O185 and O146. That charge's energies and levels are those of the open vacancy with the passivant beside it. This site's other passivants may count from the higher form, so their energies needn't compare with these. Bare: In r²SCAN charge +2 lies 1.64 eV lower, by its relaxation alone, once the defect has moved to a site nearby, which isn't counted here. Bare: In HSE06 these atoms have left their sites in the clean stack, by up to 1.9 Å: in charge +2, O134. The energies and levels of such a charge include that rearrangement. Bare: In charge 0 the atoms ended in different forms in HSE06 and r²SCAN, so part of their difference is one of structure. Bare: In HSE06's charge +2 the stack has rebonded well beyond the defect, and an atom over 5 Å away has moved by over 1 Å. Its energy and levels include that rearrangement. With the passivant: In HSE06 these atoms have left their sites in the clean stack, by up to 1.9 Å: in charge +4, O55 and O134; in charge +2, O126. The energies and levels of such a charge include that rearrangement. With the passivant: In charge 0 the atoms ended in different forms in HSE06 and r²SCAN, so part of their difference is one of structure. With the passivant: In HSE06's charge +4 the stack has rebonded well beyond the defect, and an atom over 5 Å away has moved by over 1 Å. Its energy and levels include that rearrangement. With the passivant: In HSE06 the far atoms' potential fits the model of charge +4 and +3 poorly, so its correction is less sure.", "HSE06": 6.23, "HISS": 6.66, "r²SCAN": 5.95}, {"member": "at a depth of 1.6 Å (O38, which was bonded to two Si)", "note": "At mid-gap HSE06 has the charge +2 when bare, and +4 with the passivant. In HSE06's charge +4 the passivant has left the vacancy's neighbours, and bonds only to O190 and O45. The vacancy has itself moved or spread, so that charge's energies and levels include a rearrangement. In HSE06's charge +2 the passivant has left the vacancy's neighbours, and bonds only to O190 and O63. That charge's energies and levels are those of the open vacancy with the passivant beside it. This site's other passivants may count from the higher form, so their energies needn't compare with these. Bare: In HSE06's charge +2 every held start rebonded, so that the defect left the site at which it was made, or spread into the glass. A level to a charge that stayed includes that rearrangement, which needn't be undone when the carrier returns. Bare: In r²SCAN charge +1 lies 1.14 eV lower, by its relaxation alone, once the defect has moved to a site nearby, which isn't counted here. Bare: In HSE06 the far atoms' potential fits the model of charge +2 poorly, so its correction is less sure. With the passivant: In HSE06's charge +4 every held start rebonded, so that the defect left the site at which it was made, or spread into the glass. A level to a charge that stayed includes that rearrangement, which needn't be undone when the carrier returns. With the passivant: In charge +1 the atoms ended in different forms in HSE06 and r²SCAN, so part of their difference is one of structure. With the passivant: In HSE06 the far atoms' potential fits the model of charge +4 poorly, so its correction is less sure.", "HSE06": 6.24, "HISS": 6.68, "r²SCAN": 5.77}, {"member": "at a depth of 6.0 Å (O179, which was bonded to two Si)", "note": "In HSE06's charge +4 the passivant has left the vacancy's neighbours, and bonds only to O165 and O90. The stack's own O90 lies within 1.2 Å of the vacant site, so that charge's energies and levels aren't those of an open vacancy. In HSE06's charge +3 the passivant has left the vacancy's neighbours, and bonds only to O165 and O90. The vacancy has itself moved or spread, so that charge's energies and levels include a rearrangement, which the bare defect's may lack. With the passivant: In HSE06's charge +3 every held start rebonded, so that the defect left the site at which it was made, or spread into the glass. A level to a charge that stayed includes that rearrangement, which needn't be undone when the carrier returns. With the passivant: In HSE06 these atoms have left their sites in the clean stack, by up to 2.8 Å: in charge +4, O90 and Si97. The energies and levels of such a charge include that rearrangement. With the passivant: In charge +4 and +3 the atoms ended in different forms in HSE06 and r²SCAN, so part of their difference is one of structure. With the passivant: In HSE06's charge +3 the defect's rebonding has left Si100 short of a bond, about 4 Å away and 4.4 Å into the amorphous SiO₂ from interface 2, amorphous La₂O₃ over amorphous SiO₂. In charge +3 an unpaired electron is centred there. A carrier on such an atom counts as staying at the defect, but the place given doesn't follow it there.", "HSE06": 5.66, "r²SCAN": 5.93}]}, {"quantity": "the energy that passivation takes up, in eV, with atoms exchanged with their elements and the Fermi level at mid-gap in amorphous La₂O₃"}, {"quantity": "the level +4/+3 with the passivant, in eV over the valence edge of amorphous La₂O₃", "methods_and_checks": ["Plane-wave PAW DFT, with waves that fade out about a cutoff of 510 eV and end at 561, the one k-point (¼, ¼, ¼) and 0.01 eV of Gaussian smearing. The meta-GGA r²SCAN and the screened hybrid HSE06 each relaxed all the atoms, at a fixed lattice. The learned potential PET-MAD proposed the forms. Each defect is in its lowest held charge, and a group such as OH is whole unless a note says otherwise. A layer's band edges are calculated apart, in the same functional on a k-mesh, and lined up by the potential at its inner atoms. They are the bulk material's, and lack a thin layer's confinement, though a monolayer's are those of the lone sheet. A crystal's have r²SCAN's shift from spin–orbit coupling, which nothing else has, and a glass's lie in the tails of its bands. Against 10 measured activation energies of H₂'s reaction with dangling bonds and of the H's loss, with zero-point terms, HSE06 was 0.35 eV off on average (16% of their size). That missed our marks, but beat predicting no change between like cases. The others' mean misses were: HISS 0.36 eV (17%), r²SCAN 0.39 eV (18%). At the Si and Ge of a channel, its barriers counted from H₂ in the gas were on average 0.33 eV too low (21%), and its energies to free an H atom 0.48 eV too high (18%). Some of the measured barriers count from H₂ dissolved in the oxide, which could move that first error by 0.1 eV (6%) either way. Those are all in Si, SiGe, SiC or SiO₂, and no other material's, passivant's or step's energy was checked. r²SCAN's anharmonic X–H stretches were on average 2.6% from 12 measured ones, some of them on free surfaces. That failed our check, as it did no better between like cases than predicting no change. Against 10 measured levels of dangling bonds at Si and SiC under SiO₂, HSE06 was 0.58 eV off on average (28% of the gap). That failed our check, as it did no better between like cases than predicting no change. On Si its +1/0 levels were on average 0.31 eV too low (28%), and its 0/−1 levels 0.13 eV too high (12%). On SiC those of a C adatom over a second-layer C, which may not be the measured centre, were 2.01 eV too high (62%). Against 46 measured levels of main-group defects in bulk crystals, placed in the middle of such stacks' channels, HSE06 gave a value for 43, and was 0.13 eV off on average (7% of the gap). That missed our marks, but beat predicting no change between like cases. Against 24 measured levels of transition metals placed likewise, HSE06 was 0.18 eV off on average (13% of the gap). That passed our check. Against 9 measured levels in insulators, which are less surely assigned, HSE06 gave a value for 7, and was 0.54 eV off on average (8% of the insulator's calculated gap), mostly too low. That missed our marks, but beat predicting no change between like cases. Against 36 measured valence offsets at insulators, HSE06 was 0.73 eV off on average (36% of their size), mostly too low. That missed our marks, but beat predicting no change between like cases. HSE06's isotropic hyperfine couplings were a median of 22% from 9 measured ones. That missed our marks, but beat predicting no change between like cases."], "members": [{"member": "at a depth of -0.5 Å (O64, which was bonded to two La and one Si)", "note": "In HSE06 these two charges are never the lowest together. In HSE06's charge +4 the passivant has left the vacancy's neighbours, and bonds only to O190 and O126. That charge's energies and levels are those of the open vacancy with the passivant beside it. In HSE06's charge +3 the passivant has left the vacancy's neighbours, and bonds only to O185 and O146. That charge's energies and levels are those of the open vacancy with the passivant beside it. This site's other passivants may count from the higher form, so their energies needn't compare with these. Bare: In r²SCAN charge +2 lies 1.64 eV lower, by its relaxation alone, once the defect has moved to a site nearby, which isn't counted here. Bare: In HSE06 these atoms have left their sites in the clean stack, by up to 1.9 Å: in charge +2, O134. The energies and levels of such a charge include that rearrangement. Bare: In charge 0 the atoms ended in different forms in HSE06 and r²SCAN, so part of their difference is one of structure. Bare: In HSE06's charge +2 the stack has rebonded well beyond the defect, and an atom over 5 Å away has moved by over 1 Å. Its energy and levels include that rearrangement. With the passivant: In HSE06 these atoms have left their sites in the clean stack, by up to 1.9 Å: in charge +4, O55 and O134; in charge +2, O126. The energies and levels of such a charge include that rearrangement. With the passivant: In charge 0 the atoms ended in different forms in HSE06 and r²SCAN, so part of their difference is one of structure. With the passivant: In HSE06's charge +4 the stack has rebonded well beyond the defect, and an atom over 5 Å away has moved by over 1 Å. Its energy and levels include that rearrangement. With the passivant: In HSE06 the far atoms' potential fits the model of charge +4 and +3 poorly, so its correction is less sure.", "HSE06": 3.58, "HISS": 4.07, "TASK": 4.46, "r²SCAN": 2.98}, {"member": "at a depth of 6.0 Å (O179, which was bonded to two Si)", "note": "In HSE06 these two charges are never the lowest together. In HSE06's charge +4 the passivant has left the vacancy's neighbours, and bonds only to O165 and O90. The stack's own O90 lies within 1.2 Å of the vacant site, so that charge's energies and levels aren't those of an open vacancy. In HSE06's charge +3 the passivant has left the vacancy's neighbours, and bonds only to O165 and O90. The vacancy has itself moved or spread, so that charge's energies and levels include a rearrangement, which the bare defect's may lack. With the passivant: In HSE06's charge +3 every held start rebonded, so that the defect left the site at which it was made, or spread into the glass. A level to a charge that stayed includes that rearrangement, which needn't be undone when the carrier returns. With the passivant: In HSE06 these atoms have left their sites in the clean stack, by up to 2.8 Å: in charge +4, O90 and Si97. The energies and levels of such a charge include that rearrangement. With the passivant: In charge +4 and +3 the atoms ended in different forms in HSE06 and r²SCAN, so part of their difference is one of structure. With the passivant: In HSE06's charge +3 the defect's rebonding has left Si100 short of a bond, about 4 Å away and 4.4 Å into the amorphous SiO₂ from interface 2, amorphous La₂O₃ over amorphous SiO₂. In charge +3 an unpaired electron is centred there. A carrier on such an atom counts as staying at the defect, but the place given doesn't follow it there.", "HSE06": 0.93, "HISS": 1.4, "TASK": 0.11}]}, {"quantity": "the level +4/+2 with the passivant, in eV over the valence edge of amorphous La₂O₃", "methods_and_checks": ["Plane-wave PAW DFT, with waves that fade out about a cutoff of 510 eV and end at 561, the one k-point (¼, ¼, ¼) and 0.01 eV of Gaussian smearing. The meta-GGA r²SCAN and the screened hybrid HSE06 each relaxed all the atoms, at a fixed lattice. The learned potential PET-MAD proposed the forms. Each defect is in its lowest held charge, and a group such as OH is whole unless a note says otherwise. A layer's band edges are calculated apart, in the same functional on a k-mesh, and lined up by the potential at its inner atoms. They are the bulk material's, and lack a thin layer's confinement, though a monolayer's are those of the lone sheet. A crystal's have r²SCAN's shift from spin–orbit coupling, which nothing else has, and a glass's lie in the tails of its bands. Against 10 measured activation energies of H₂'s reaction with dangling bonds and of the H's loss, with zero-point terms, HSE06 was 0.35 eV off on average (16% of their size). That missed our marks, but beat predicting no change between like cases. The others' mean misses were: HISS 0.36 eV (17%), r²SCAN 0.39 eV (18%). At the Si and Ge of a channel, its barriers counted from H₂ in the gas were on average 0.33 eV too low (21%), and its energies to free an H atom 0.48 eV too high (18%). Some of the measured barriers count from H₂ dissolved in the oxide, which could move that first error by 0.1 eV (6%) either way. Those are all in Si, SiGe, SiC or SiO₂, and no other material's, passivant's or step's energy was checked. r²SCAN's anharmonic X–H stretches were on average 2.6% from 12 measured ones, some of them on free surfaces. That failed our check, as it did no better between like cases than predicting no change. Against 10 measured levels of dangling bonds at Si and SiC under SiO₂, HSE06 was 0.58 eV off on average (28% of the gap). That failed our check, as it did no better between like cases than predicting no change. On Si its +1/0 levels were on average 0.31 eV too low (28%), and its 0/−1 levels 0.13 eV too high (12%). On SiC those of a C adatom over a second-layer C, which may not be the measured centre, were 2.01 eV too high (62%). Against 46 measured levels of main-group defects in bulk crystals, placed in the middle of such stacks' channels, HSE06 gave a value for 43, and was 0.13 eV off on average (7% of the gap). That missed our marks, but beat predicting no change between like cases. Against 24 measured levels of transition metals placed likewise, HSE06 was 0.18 eV off on average (13% of the gap). That passed our check. Against 9 measured levels in insulators, which are less surely assigned, HSE06 gave a value for 7, and was 0.54 eV off on average (8% of the insulator's calculated gap), mostly too low. That missed our marks, but beat predicting no change between like cases. Against 36 measured valence offsets at insulators, HSE06 was 0.73 eV off on average (36% of their size), mostly too low. That missed our marks, but beat predicting no change between like cases. HSE06's isotropic hyperfine couplings were a median of 22% from 9 measured ones. That missed our marks, but beat predicting no change between like cases."], "members": [{"member": "at a depth of -0.5 Å (O64, which was bonded to two La and one Si)", "note": "In HSE06's charge +4 the passivant has left the vacancy's neighbours, and bonds only to O190 and O126. That charge's energies and levels are those of the open vacancy with the passivant beside it. In HSE06's charge +3 the passivant has left the vacancy's neighbours, and bonds only to O185 and O146. That charge's energies and levels are those of the open vacancy with the passivant beside it. This site's other passivants may count from the higher form, so their energies needn't compare with these. Bare: In r²SCAN charge +2 lies 1.64 eV lower, by its relaxation alone, once the defect has moved to a site nearby, which isn't counted here. Bare: In HSE06 these atoms have left their sites in the clean stack, by up to 1.9 Å: in charge +2, O134. The energies and levels of such a charge include that rearrangement. Bare: In charge 0 the atoms ended in different forms in HSE06 and r²SCAN, so part of their difference is one of structure. Bare: In HSE06's charge +2 the stack has rebonded well beyond the defect, and an atom over 5 Å away has moved by over 1 Å. Its energy and levels include that rearrangement. With the passivant: In HSE06 these atoms have left their sites in the clean stack, by up to 1.9 Å: in charge +4, O55 and O134; in charge +2, O126. The energies and levels of such a charge include that rearrangement. With the passivant: In charge 0 the atoms ended in different forms in HSE06 and r²SCAN, so part of their difference is one of structure. With the passivant: In HSE06's charge +4 the stack has rebonded well beyond the defect, and an atom over 5 Å away has moved by over 1 Å. Its energy and levels include that rearrangement. With the passivant: In HSE06 the far atoms' potential fits the model of charge +4 and +3 poorly, so its correction is less sure.", "HSE06": 2.43, "HISS": 2.92, "TASK": 2.03, "r²SCAN": 1.75}, {"member": "at a depth of 1.6 Å (O38, which was bonded to two Si)", "note": "In HSE06 these two charges are never the lowest together. In HSE06's charge +4 the passivant has left the vacancy's neighbours, and bonds only to O190 and O45. The vacancy has itself moved or spread, so that charge's energies and levels include a rearrangement. In HSE06's charge +2 the passivant has left the vacancy's neighbours, and bonds only to O190 and O63. That charge's energies and levels are those of the open vacancy with the passivant beside it. This site's other passivants may count from the higher form, so their energies needn't compare with these. Bare: In HSE06's charge +2 every held start rebonded, so that the defect left the site at which it was made, or spread into the glass. A level to a charge that stayed includes that rearrangement, which needn't be undone when the carrier returns. Bare: In r²SCAN charge +1 lies 1.14 eV lower, by its relaxation alone, once the defect has moved to a site nearby, which isn't counted here. Bare: In HSE06 the far atoms' potential fits the model of charge +2 poorly, so its correction is less sure. With the passivant: In HSE06's charge +4 every held start rebonded, so that the defect left the site at which it was made, or spread into the glass. A level to a charge that stayed includes that rearrangement, which needn't be undone when the carrier returns. With the passivant: In charge +1 the atoms ended in different forms in HSE06 and r²SCAN, so part of their difference is one of structure. With the passivant: In HSE06 the far atoms' potential fits the model of charge +4 poorly, so its correction is less sure.", "HSE06": 3.21, "HISS": 3.78, "TASK": 3.17, "r²SCAN": 2.58}, {"member": "at a depth of 6.0 Å (O179, which was bonded to two Si)", "note": "In HSE06's charge +4 the passivant has left the vacancy's neighbours, and bonds only to O165 and O90. The stack's own O90 lies within 1.2 Å of the vacant site, so that charge's energies and levels aren't those of an open vacancy. In HSE06's charge +3 the passivant has left the vacancy's neighbours, and bonds only to O165 and O90. The vacancy has itself moved or spread, so that charge's energies and levels include a rearrangement, which the bare defect's may lack. With the passivant: In HSE06's charge +3 every held start rebonded, so that the defect left the site at which it was made, or spread into the glass. A level to a charge that stayed includes that rearrangement, which needn't be undone when the carrier returns. With the passivant: In HSE06 these atoms have left their sites in the clean stack, by up to 2.8 Å: in charge +4, O90 and Si97. The energies and levels of such a charge include that rearrangement. With the passivant: In charge +4 and +3 the atoms ended in different forms in HSE06 and r²SCAN, so part of their difference is one of structure. With the passivant: In HSE06's charge +3 the defect's rebonding has left Si100 short of a bond, about 4 Å away and 4.4 Å into the amorphous SiO₂ from interface 2, amorphous La₂O₃ over amorphous SiO₂. In charge +3 an unpaired electron is centred there. A carrier on such an atom counts as staying at the defect, but the place given doesn't follow it there.", "HSE06": 0.4}]}, {"quantity": "the level +3/+2 with the passivant, in eV over the valence edge of amorphous La₂O₃", "methods_and_checks": ["Plane-wave PAW DFT, with waves that fade out about a cutoff of 510 eV and end at 561, the one k-point (¼, ¼, ¼) and 0.01 eV of Gaussian smearing. The meta-GGA r²SCAN and the screened hybrid HSE06 each relaxed all the atoms, at a fixed lattice. The learned potential PET-MAD proposed the forms. Each defect is in its lowest held charge, and a group such as OH is whole unless a note says otherwise. A layer's band edges are calculated apart, in the same functional on a k-mesh, and lined up by the potential at its inner atoms. They are the bulk material's, and lack a thin layer's confinement, though a monolayer's are those of the lone sheet. A crystal's have r²SCAN's shift from spin–orbit coupling, which nothing else has, and a glass's lie in the tails of its bands. Against 10 measured activation energies of H₂'s reaction with dangling bonds and of the H's loss, with zero-point terms, HSE06 was 0.35 eV off on average (16% of their size). That missed our marks, but beat predicting no change between like cases. The others' mean misses were: HISS 0.36 eV (17%), r²SCAN 0.39 eV (18%). At the Si and Ge of a channel, its barriers counted from H₂ in the gas were on average 0.33 eV too low (21%), and its energies to free an H atom 0.48 eV too high (18%). Some of the measured barriers count from H₂ dissolved in the oxide, which could move that first error by 0.1 eV (6%) either way. Those are all in Si, SiGe, SiC or SiO₂, and no other material's, passivant's or step's energy was checked. r²SCAN's anharmonic X–H stretches were on average 2.6% from 12 measured ones, some of them on free surfaces. That failed our check, as it did no better between like cases than predicting no change. Against 10 measured levels of dangling bonds at Si and SiC under SiO₂, HSE06 was 0.58 eV off on average (28% of the gap). That failed our check, as it did no better between like cases than predicting no change. On Si its +1/0 levels were on average 0.31 eV too low (28%), and its 0/−1 levels 0.13 eV too high (12%). On SiC those of a C adatom over a second-layer C, which may not be the measured centre, were 2.01 eV too high (62%). Against 46 measured levels of main-group defects in bulk crystals, placed in the middle of such stacks' channels, HSE06 gave a value for 43, and was 0.13 eV off on average (7% of the gap). That missed our marks, but beat predicting no change between like cases. Against 24 measured levels of transition metals placed likewise, HSE06 was 0.18 eV off on average (13% of the gap). That passed our check. Against 9 measured levels in insulators, which are less surely assigned, HSE06 gave a value for 7, and was 0.54 eV off on average (8% of the insulator's calculated gap), mostly too low. That missed our marks, but beat predicting no change between like cases. Against 36 measured valence offsets at insulators, HSE06 was 0.73 eV off on average (36% of their size), mostly too low. That missed our marks, but beat predicting no change between like cases. HSE06's isotropic hyperfine couplings were a median of 22% from 9 measured ones. That missed our marks, but beat predicting no change between like cases."], "members": [{"member": "at a depth of -0.5 Å (O64, which was bonded to two La and one Si)", "note": "In HSE06 these two charges are never the lowest together. In HSE06's charge +4 the passivant has left the vacancy's neighbours, and bonds only to O190 and O126. That charge's energies and levels are those of the open vacancy with the passivant beside it. In HSE06's charge +3 the passivant has left the vacancy's neighbours, and bonds only to O185 and O146. That charge's energies and levels are those of the open vacancy with the passivant beside it. This site's other passivants may count from the higher form, so their energies needn't compare with these. Bare: In r²SCAN charge +2 lies 1.64 eV lower, by its relaxation alone, once the defect has moved to a site nearby, which isn't counted here. Bare: In HSE06 these atoms have left their sites in the clean stack, by up to 1.9 Å: in charge +2, O134. The energies and levels of such a charge include that rearrangement. Bare: In charge 0 the atoms ended in different forms in HSE06 and r²SCAN, so part of their difference is one of structure. Bare: In HSE06's charge +2 the stack has rebonded well beyond the defect, and an atom over 5 Å away has moved by over 1 Å. Its energy and levels include that rearrangement. With the passivant: In HSE06 these atoms have left their sites in the clean stack, by up to 1.9 Å: in charge +4, O55 and O134; in charge +2, O126. The energies and levels of such a charge include that rearrangement. With the passivant: In charge 0 the atoms ended in different forms in HSE06 and r²SCAN, so part of their difference is one of structure. With the passivant: In HSE06's charge +4 the stack has rebonded well beyond the defect, and an atom over 5 Å away has moved by over 1 Å. Its energy and levels include that rearrangement. With the passivant: In HSE06 the far atoms' potential fits the model of charge +4 and +3 poorly, so its correction is less sure.", "HSE06": 1.27, "HISS": 1.76, "TASK": -0.4, "r²SCAN": 0.52}, {"member": "at a depth of 6.0 Å (O179, which was bonded to two Si)", "note": "In HSE06 these two charges are never the lowest together. In HSE06's charge +4 the passivant has left the vacancy's neighbours, and bonds only to O165 and O90. The stack's own O90 lies within 1.2 Å of the vacant site, so that charge's energies and levels aren't those of an open vacancy. In HSE06's charge +3 the passivant has left the vacancy's neighbours, and bonds only to O165 and O90. The vacancy has itself moved or spread, so that charge's energies and levels include a rearrangement, which the bare defect's may lack. With the passivant: In HSE06's charge +3 every held start rebonded, so that the defect left the site at which it was made, or spread into the glass. A level to a charge that stayed includes that rearrangement, which needn't be undone when the carrier returns. With the passivant: In HSE06 these atoms have left their sites in the clean stack, by up to 2.8 Å: in charge +4, O90 and Si97. The energies and levels of such a charge include that rearrangement. With the passivant: In charge +4 and +3 the atoms ended in different forms in HSE06 and r²SCAN, so part of their difference is one of structure. With the passivant: In HSE06's charge +3 the defect's rebonding has left Si100 short of a bond, about 4 Å away and 4.4 Å into the amorphous SiO₂ from interface 2, amorphous La₂O₃ over amorphous SiO₂. In charge +3 an unpaired electron is centred there. A carrier on such an atom counts as staying at the defect, but the place given doesn't follow it there.", "HISS": 0.25, "TASK": -1.39, "r²SCAN": -0.8}]}, {"quantity": "the level +2/+1 with the passivant, in eV over the valence edge of amorphous La₂O₃", "methods_and_checks": ["Plane-wave PAW DFT, with waves that fade out about a cutoff of 510 eV and end at 561, the one k-point (¼, ¼, ¼) and 0.01 eV of Gaussian smearing. The meta-GGA r²SCAN and the screened hybrid HSE06 each relaxed all the atoms, at a fixed lattice. The learned potential PET-MAD proposed the forms. Each defect is in its lowest held charge, and a group such as OH is whole unless a note says otherwise. A layer's band edges are calculated apart, in the same functional on a k-mesh, and lined up by the potential at its inner atoms. They are the bulk material's, and lack a thin layer's confinement, though a monolayer's are those of the lone sheet. A crystal's have r²SCAN's shift from spin–orbit coupling, which nothing else has, and a glass's lie in the tails of its bands. Against 10 measured activation energies of H₂'s reaction with dangling bonds and of the H's loss, with zero-point terms, HSE06 was 0.35 eV off on average (16% of their size). That missed our marks, but beat predicting no change between like cases. The others' mean misses were: HISS 0.36 eV (17%), r²SCAN 0.39 eV (18%). At the Si and Ge of a channel, its barriers counted from H₂ in the gas were on average 0.33 eV too low (21%), and its energies to free an H atom 0.48 eV too high (18%). Some of the measured barriers count from H₂ dissolved in the oxide, which could move that first error by 0.1 eV (6%) either way. Those are all in Si, SiGe, SiC or SiO₂, and no other material's, passivant's or step's energy was checked. r²SCAN's anharmonic X–H stretches were on average 2.6% from 12 measured ones, some of them on free surfaces. That failed our check, as it did no better between like cases than predicting no change. Against 10 measured levels of dangling bonds at Si and SiC under SiO₂, HSE06 was 0.58 eV off on average (28% of the gap). That failed our check, as it did no better between like cases than predicting no change. On Si its +1/0 levels were on average 0.31 eV too low (28%), and its 0/−1 levels 0.13 eV too high (12%). On SiC those of a C adatom over a second-layer C, which may not be the measured centre, were 2.01 eV too high (62%). Against 46 measured levels of main-group defects in bulk crystals, placed in the middle of such stacks' channels, HSE06 gave a value for 43, and was 0.13 eV off on average (7% of the gap). That missed our marks, but beat predicting no change between like cases. Against 24 measured levels of transition metals placed likewise, HSE06 was 0.18 eV off on average (13% of the gap). That passed our check. Against 9 measured levels in insulators, which are less surely assigned, HSE06 gave a value for 7, and was 0.54 eV off on average (8% of the insulator's calculated gap), mostly too low. That missed our marks, but beat predicting no change between like cases. Against 36 measured valence offsets at insulators, HSE06 was 0.73 eV off on average (36% of their size), mostly too low. That missed our marks, but beat predicting no change between like cases. HSE06's isotropic hyperfine couplings were a median of 22% from 9 measured ones. That missed our marks, but beat predicting no change between like cases."], "members": [{"member": "at a depth of -0.5 Å (O64, which was bonded to two La and one Si)", "note": "In HSE06 these two charges are never the lowest together. In HSE06's charge +4 the passivant has left the vacancy's neighbours, and bonds only to O190 and O126. That charge's energies and levels are those of the open vacancy with the passivant beside it. In HSE06's charge +3 the passivant has left the vacancy's neighbours, and bonds only to O185 and O146. That charge's energies and levels are those of the open vacancy with the passivant beside it. This site's other passivants may count from the higher form, so their energies needn't compare with these. Bare: In r²SCAN charge +2 lies 1.64 eV lower, by its relaxation alone, once the defect has moved to a site nearby, which isn't counted here. Bare: In HSE06 these atoms have left their sites in the clean stack, by up to 1.9 Å: in charge +2, O134. The energies and levels of such a charge include that rearrangement. Bare: In charge 0 the atoms ended in different forms in HSE06 and r²SCAN, so part of their difference is one of structure. Bare: In HSE06's charge +2 the stack has rebonded well beyond the defect, and an atom over 5 Å away has moved by over 1 Å. Its energy and levels include that rearrangement. With the passivant: In HSE06 these atoms have left their sites in the clean stack, by up to 1.9 Å: in charge +4, O55 and O134; in charge +2, O126. The energies and levels of such a charge include that rearrangement. With the passivant: In charge 0 the atoms ended in different forms in HSE06 and r²SCAN, so part of their difference is one of structure. With the passivant: In HSE06's charge +4 the stack has rebonded well beyond the defect, and an atom over 5 Å away has moved by over 1 Å. Its energy and levels include that rearrangement. With the passivant: In HSE06 the far atoms' potential fits the model of charge +4 and +3 poorly, so its correction is less sure.", "HSE06": 4.27, "HISS": 4.78, "TASK": 4.41, "r²SCAN": 3.53}, {"member": "at a depth of 1.6 Å (O38, which was bonded to two Si)", "note": "In HSE06 these two charges are never the lowest together. In HSE06's charge +4 the passivant has left the vacancy's neighbours, and bonds only to O190 and O45. The vacancy has itself moved or spread, so that charge's energies and levels include a rearrangement. In HSE06's charge +2 the passivant has left the vacancy's neighbours, and bonds only to O190 and O63. That charge's energies and levels are those of the open vacancy with the passivant beside it. This site's other passivants may count from the higher form, so their energies needn't compare with these. Bare: In HSE06's charge +2 every held start rebonded, so that the defect left the site at which it was made, or spread into the glass. A level to a charge that stayed includes that rearrangement, which needn't be undone when the carrier returns. Bare: In r²SCAN charge +1 lies 1.14 eV lower, by its relaxation alone, once the defect has moved to a site nearby, which isn't counted here. Bare: In HSE06 the far atoms' potential fits the model of charge +2 poorly, so its correction is less sure. With the passivant: In HSE06's charge +4 every held start rebonded, so that the defect left the site at which it was made, or spread into the glass. A level to a charge that stayed includes that rearrangement, which needn't be undone when the carrier returns. With the passivant: In charge +1 the atoms ended in different forms in HSE06 and r²SCAN, so part of their difference is one of structure. With the passivant: In HSE06 the far atoms' potential fits the model of charge +4 poorly, so its correction is less sure.", "HSE06": 4.53, "HISS": 5.07, "TASK": 3.93, "r²SCAN": 3.68}, {"member": "at a depth of 6.0 Å (O179, which was bonded to two Si)", "note": "In HSE06 these two charges are never the lowest together. In HSE06's charge +4 the passivant has left the vacancy's neighbours, and bonds only to O165 and O90. The stack's own O90 lies within 1.2 Å of the vacant site, so that charge's energies and levels aren't those of an open vacancy. In HSE06's charge +3 the passivant has left the vacancy's neighbours, and bonds only to O165 and O90. The vacancy has itself moved or spread, so that charge's energies and levels include a rearrangement, which the bare defect's may lack. With the passivant: In HSE06's charge +3 every held start rebonded, so that the defect left the site at which it was made, or spread into the glass. A level to a charge that stayed includes that rearrangement, which needn't be undone when the carrier returns. With the passivant: In HSE06 these atoms have left their sites in the clean stack, by up to 2.8 Å: in charge +4, O90 and Si97. The energies and levels of such a charge include that rearrangement. With the passivant: In charge +4 and +3 the atoms ended in different forms in HSE06 and r²SCAN, so part of their difference is one of structure. With the passivant: In HSE06's charge +3 the defect's rebonding has left Si100 short of a bond, about 4 Å away and 4.4 Å into the amorphous SiO₂ from interface 2, amorphous La₂O₃ over amorphous SiO₂. In charge +3 an unpaired electron is centred there. A carrier on such an atom counts as staying at the defect, but the place given doesn't follow it there.", "HSE06": 2.15, "HISS": 2.64, "TASK": 1.43, "r²SCAN": 1.33}], "agreement": {"margin": 0.05, "HISS against HSE06": {"on_each_member's_sign": {"agree": 3, "disagree": 0}, "on_each_pair's_order": {"agree": 3, "disagree": 0}, "mean_difference": 0.513, "mean_absolute_difference_as_percent_of_the_mean_size": 14.1, "mean_absolute_difference_in_changes_between_members_as_percent_of_their_mean_size": 2.1}, "TASK against HSE06": {"on_each_member's_sign": {"agree": 3, "disagree": 0}, "on_each_pair's_order": {"agree": 2, "disagree": 1}, "mean_difference": -0.393, "mean_absolute_difference_as_percent_of_the_mean_size": 13.3, "mean_absolute_difference_in_changes_between_members_as_percent_of_their_mean_size": 36.1}, "r²SCAN against HSE06": {"on_each_member's_sign": {"agree": 3, "disagree": 0}, "on_each_pair's_order": {"agree": 3, "disagree": 0}, "mean_difference": -0.803, "mean_absolute_difference_as_percent_of_the_mean_size": 22.0, "mean_absolute_difference_in_changes_between_members_as_percent_of_their_mean_size": 4.6}}}, {"quantity": "the level +2/0 with the passivant, in eV over the valence edge of amorphous La₂O₃", "methods_and_checks": ["Plane-wave PAW DFT, with waves that fade out about a cutoff of 510 eV and end at 561, the one k-point (¼, ¼, ¼) and 0.01 eV of Gaussian smearing. The meta-GGA r²SCAN and the screened hybrid HSE06 each relaxed all the atoms, at a fixed lattice. The learned potential PET-MAD proposed the forms. Each defect is in its lowest held charge, and a group such as OH is whole unless a note says otherwise. A layer's band edges are calculated apart, in the same functional on a k-mesh, and lined up by the potential at its inner atoms. They are the bulk material's, and lack a thin layer's confinement, though a monolayer's are those of the lone sheet. A crystal's have r²SCAN's shift from spin–orbit coupling, which nothing else has, and a glass's lie in the tails of its bands. Against 10 measured activation energies of H₂'s reaction with dangling bonds and of the H's loss, with zero-point terms, HSE06 was 0.35 eV off on average (16% of their size). That missed our marks, but beat predicting no change between like cases. The others' mean misses were: HISS 0.36 eV (17%), r²SCAN 0.39 eV (18%). At the Si and Ge of a channel, its barriers counted from H₂ in the gas were on average 0.33 eV too low (21%), and its energies to free an H atom 0.48 eV too high (18%). Some of the measured barriers count from H₂ dissolved in the oxide, which could move that first error by 0.1 eV (6%) either way. Those are all in Si, SiGe, SiC or SiO₂, and no other material's, passivant's or step's energy was checked. r²SCAN's anharmonic X–H stretches were on average 2.6% from 12 measured ones, some of them on free surfaces. That failed our check, as it did no better between like cases than predicting no change. Against 10 measured levels of dangling bonds at Si and SiC under SiO₂, HSE06 was 0.58 eV off on average (28% of the gap). That failed our check, as it did no better between like cases than predicting no change. On Si its +1/0 levels were on average 0.31 eV too low (28%), and its 0/−1 levels 0.13 eV too high (12%). On SiC those of a C adatom over a second-layer C, which may not be the measured centre, were 2.01 eV too high (62%). Against 46 measured levels of main-group defects in bulk crystals, placed in the middle of such stacks' channels, HSE06 gave a value for 43, and was 0.13 eV off on average (7% of the gap). That missed our marks, but beat predicting no change between like cases. Against 24 measured levels of transition metals placed likewise, HSE06 was 0.18 eV off on average (13% of the gap). That passed our check. Against 9 measured levels in insulators, which are less surely assigned, HSE06 gave a value for 7, and was 0.54 eV off on average (8% of the insulator's calculated gap), mostly too low. That missed our marks, but beat predicting no change between like cases. Against 36 measured valence offsets at insulators, HSE06 was 0.73 eV off on average (36% of their size), mostly too low. That missed our marks, but beat predicting no change between like cases. HSE06's isotropic hyperfine couplings were a median of 22% from 9 measured ones. That missed our marks, but beat predicting no change between like cases."], "members": [{"member": "at a depth of -0.5 Å (O64, which was bonded to two La and one Si)", "note": "In HSE06's charge +4 the passivant has left the vacancy's neighbours, and bonds only to O190 and O126. That charge's energies and levels are those of the open vacancy with the passivant beside it. In HSE06's charge +3 the passivant has left the vacancy's neighbours, and bonds only to O185 and O146. That charge's energies and levels are those of the open vacancy with the passivant beside it. This site's other passivants may count from the higher form, so their energies needn't compare with these. Bare: In r²SCAN charge +2 lies 1.64 eV lower, by its relaxation alone, once the defect has moved to a site nearby, which isn't counted here. Bare: In HSE06 these atoms have left their sites in the clean stack, by up to 1.9 Å: in charge +2, O134. The energies and levels of such a charge include that rearrangement. Bare: In charge 0 the atoms ended in different forms in HSE06 and r²SCAN, so part of their difference is one of structure. Bare: In HSE06's charge +2 the stack has rebonded well beyond the defect, and an atom over 5 Å away has moved by over 1 Å. Its energy and levels include that rearrangement. With the passivant: In HSE06 these atoms have left their sites in the clean stack, by up to 1.9 Å: in charge +4, O55 and O134; in charge +2, O126. The energies and levels of such a charge include that rearrangement. With the passivant: In charge 0 the atoms ended in different forms in HSE06 and r²SCAN, so part of their difference is one of structure. With the passivant: In HSE06's charge +4 the stack has rebonded well beyond the defect, and an atom over 5 Å away has moved by over 1 Å. Its energy and levels include that rearrangement. With the passivant: In HSE06 the far atoms' potential fits the model of charge +4 and +3 poorly, so its correction is less sure.", "HSE06": 3.27, "HISS": 3.78, "TASK": 2.86, "r²SCAN": 2.48}, {"member": "at a depth of 6.0 Å (O179, which was bonded to two Si)", "note": "In HSE06's charge +4 the passivant has left the vacancy's neighbours, and bonds only to O165 and O90. The stack's own O90 lies within 1.2 Å of the vacant site, so that charge's energies and levels aren't those of an open vacancy. In HSE06's charge +3 the passivant has left the vacancy's neighbours, and bonds only to O165 and O90. The vacancy has itself moved or spread, so that charge's energies and levels include a rearrangement, which the bare defect's may lack. With the passivant: In HSE06's charge +3 every held start rebonded, so that the defect left the site at which it was made, or spread into the glass. A level to a charge that stayed includes that rearrangement, which needn't be undone when the carrier returns. With the passivant: In HSE06 these atoms have left their sites in the clean stack, by up to 2.8 Å: in charge +4, O90 and Si97. The energies and levels of such a charge include that rearrangement. With the passivant: In charge +4 and +3 the atoms ended in different forms in HSE06 and r²SCAN, so part of their difference is one of structure. With the passivant: In HSE06's charge +3 the defect's rebonding has left Si100 short of a bond, about 4 Å away and 4.4 Å into the amorphous SiO₂ from interface 2, amorphous La₂O₃ over amorphous SiO₂. In charge +3 an unpaired electron is centred there. A carrier on such an atom counts as staying at the defect, but the place given doesn't follow it there.", "HSE06": 0.87, "TASK": -0.01, "r²SCAN": 0.1}]}, {"quantity": "the level +1/0 with the passivant, in eV over the valence edge of amorphous La₂O₃", "methods_and_checks": ["Plane-wave PAW DFT, with waves that fade out about a cutoff of 510 eV and end at 561, the one k-point (¼, ¼, ¼) and 0.01 eV of Gaussian smearing. The meta-GGA r²SCAN and the screened hybrid HSE06 each relaxed all the atoms, at a fixed lattice. The learned potential PET-MAD proposed the forms. Each defect is in its lowest held charge, and a group such as OH is whole unless a note says otherwise. A layer's band edges are calculated apart, in the same functional on a k-mesh, and lined up by the potential at its inner atoms. They are the bulk material's, and lack a thin layer's confinement, though a monolayer's are those of the lone sheet. A crystal's have r²SCAN's shift from spin–orbit coupling, which nothing else has, and a glass's lie in the tails of its bands. Against 10 measured activation energies of H₂'s reaction with dangling bonds and of the H's loss, with zero-point terms, HSE06 was 0.35 eV off on average (16% of their size). That missed our marks, but beat predicting no change between like cases. The others' mean misses were: HISS 0.36 eV (17%), r²SCAN 0.39 eV (18%). At the Si and Ge of a channel, its barriers counted from H₂ in the gas were on average 0.33 eV too low (21%), and its energies to free an H atom 0.48 eV too high (18%). Some of the measured barriers count from H₂ dissolved in the oxide, which could move that first error by 0.1 eV (6%) either way. Those are all in Si, SiGe, SiC or SiO₂, and no other material's, passivant's or step's energy was checked. r²SCAN's anharmonic X–H stretches were on average 2.6% from 12 measured ones, some of them on free surfaces. That failed our check, as it did no better between like cases than predicting no change. Against 10 measured levels of dangling bonds at Si and SiC under SiO₂, HSE06 was 0.58 eV off on average (28% of the gap). That failed our check, as it did no better between like cases than predicting no change. On Si its +1/0 levels were on average 0.31 eV too low (28%), and its 0/−1 levels 0.13 eV too high (12%). On SiC those of a C adatom over a second-layer C, which may not be the measured centre, were 2.01 eV too high (62%). Against 46 measured levels of main-group defects in bulk crystals, placed in the middle of such stacks' channels, HSE06 gave a value for 43, and was 0.13 eV off on average (7% of the gap). That missed our marks, but beat predicting no change between like cases. Against 24 measured levels of transition metals placed likewise, HSE06 was 0.18 eV off on average (13% of the gap). That passed our check. Against 9 measured levels in insulators, which are less surely assigned, HSE06 gave a value for 7, and was 0.54 eV off on average (8% of the insulator's calculated gap), mostly too low. That missed our marks, but beat predicting no change between like cases. Against 36 measured valence offsets at insulators, HSE06 was 0.73 eV off on average (36% of their size), mostly too low. That missed our marks, but beat predicting no change between like cases. HSE06's isotropic hyperfine couplings were a median of 22% from 9 measured ones. That missed our marks, but beat predicting no change between like cases."], "members": [{"member": "at a depth of -0.5 Å (O64, which was bonded to two La and one Si)", "note": "In HSE06 these two charges are never the lowest together. In HSE06's charge +4 the passivant has left the vacancy's neighbours, and bonds only to O190 and O126. That charge's energies and levels are those of the open vacancy with the passivant beside it. In HSE06's charge +3 the passivant has left the vacancy's neighbours, and bonds only to O185 and O146. That charge's energies and levels are those of the open vacancy with the passivant beside it. This site's other passivants may count from the higher form, so their energies needn't compare with these. Bare: In r²SCAN charge +2 lies 1.64 eV lower, by its relaxation alone, once the defect has moved to a site nearby, which isn't counted here. Bare: In HSE06 these atoms have left their sites in the clean stack, by up to 1.9 Å: in charge +2, O134. The energies and levels of such a charge include that rearrangement. Bare: In charge 0 the atoms ended in different forms in HSE06 and r²SCAN, so part of their difference is one of structure. Bare: In HSE06's charge +2 the stack has rebonded well beyond the defect, and an atom over 5 Å away has moved by over 1 Å. Its energy and levels include that rearrangement. With the passivant: In HSE06 these atoms have left their sites in the clean stack, by up to 1.9 Å: in charge +4, O55 and O134; in charge +2, O126. The energies and levels of such a charge include that rearrangement. With the passivant: In charge 0 the atoms ended in different forms in HSE06 and r²SCAN, so part of their difference is one of structure. With the passivant: In HSE06's charge +4 the stack has rebonded well beyond the defect, and an atom over 5 Å away has moved by over 1 Å. Its energy and levels include that rearrangement. With the passivant: In HSE06 the far atoms' potential fits the model of charge +4 and +3 poorly, so its correction is less sure.", "HSE06": 2.28, "HISS": 2.78, "TASK": 1.32, "r²SCAN": 1.43}, {"member": "at a depth of 1.6 Å (O38, which was bonded to two Si)", "note": "In HSE06 these two charges are never the lowest together. In HSE06's charge +4 the passivant has left the vacancy's neighbours, and bonds only to O190 and O45. The vacancy has itself moved or spread, so that charge's energies and levels include a rearrangement. In HSE06's charge +2 the passivant has left the vacancy's neighbours, and bonds only to O190 and O63. That charge's energies and levels are those of the open vacancy with the passivant beside it. This site's other passivants may count from the higher form, so their energies needn't compare with these. Bare: In HSE06's charge +2 every held start rebonded, so that the defect left the site at which it was made, or spread into the glass. A level to a charge that stayed includes that rearrangement, which needn't be undone when the carrier returns. Bare: In r²SCAN charge +1 lies 1.14 eV lower, by its relaxation alone, once the defect has moved to a site nearby, which isn't counted here. Bare: In HSE06 the far atoms' potential fits the model of charge +2 poorly, so its correction is less sure. With the passivant: In HSE06's charge +4 every held start rebonded, so that the defect left the site at which it was made, or spread into the glass. A level to a charge that stayed includes that rearrangement, which needn't be undone when the carrier returns. With the passivant: In charge +1 the atoms ended in different forms in HSE06 and r²SCAN, so part of their difference is one of structure. With the passivant: In HSE06 the far atoms' potential fits the model of charge +4 poorly, so its correction is less sure.", "HSE06": 0.25, "HISS": 0.58, "TASK": -0.52, "r²SCAN": -0.44}, {"member": "at a depth of 6.0 Å (O179, which was bonded to two Si)", "note": "In HSE06 these two charges are never the lowest together. In HSE06's charge +4 the passivant has left the vacancy's neighbours, and bonds only to O165 and O90. The stack's own O90 lies within 1.2 Å of the vacant site, so that charge's energies and levels aren't those of an open vacancy. In HSE06's charge +3 the passivant has left the vacancy's neighbours, and bonds only to O165 and O90. The vacancy has itself moved or spread, so that charge's energies and levels include a rearrangement, which the bare defect's may lack. With the passivant: In HSE06's charge +3 every held start rebonded, so that the defect left the site at which it was made, or spread into the glass. A level to a charge that stayed includes that rearrangement, which needn't be undone when the carrier returns. With the passivant: In HSE06 these atoms have left their sites in the clean stack, by up to 2.8 Å: in charge +4, O90 and Si97. The energies and levels of such a charge include that rearrangement. With the passivant: In charge +4 and +3 the atoms ended in different forms in HSE06 and r²SCAN, so part of their difference is one of structure. With the passivant: In HSE06's charge +3 the defect's rebonding has left Si100 short of a bond, about 4 Å away and 4.4 Å into the amorphous SiO₂ from interface 2, amorphous La₂O₃ over amorphous SiO₂. In charge +3 an unpaired electron is centred there. A carrier on such an atom counts as staying at the defect, but the place given doesn't follow it there.", "HSE06": -0.41, "HISS": -0.12, "TASK": -1.44, "r²SCAN": -1.14}], "agreement": {"margin": 0.05, "HISS against HSE06": {"on_each_member's_sign": {"agree": 3, "disagree": 0}, "on_each_pair's_order": {"agree": 3, "disagree": 0}, "mean_difference": 0.373, "mean_absolute_difference_as_percent_of_the_mean_size": 38.1, "mean_absolute_difference_in_changes_between_members_as_percent_of_their_mean_size": 7.8}, "TASK against HSE06": {"on_each_member's_sign": {"agree": 2, "disagree": 1}, "on_each_pair's_order": {"agree": 3, "disagree": 0}, "mean_difference": -0.92, "mean_absolute_difference_as_percent_of_the_mean_size": 93.9, "mean_absolute_difference_in_changes_between_members_as_percent_of_their_mean_size": 9.7}, "r²SCAN against HSE06": {"on_each_member's_sign": {"agree": 2, "disagree": 1}, "on_each_pair's_order": {"agree": 3, "disagree": 0}, "mean_difference": -0.757, "mean_absolute_difference_as_percent_of_the_mean_size": 77.2, "mean_absolute_difference_in_changes_between_members_as_percent_of_their_mean_size": 5.9}}}]}